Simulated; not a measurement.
{"formula": "Li2Sc2TiS6", "space_group": "C2/m", "property": "relaxed structure and formation energy", "method": {"name": "r²SCAN", "program": "dft", "known_error": "On compounds other than oxides and halides in our tests, it missed measured formation enthalpies by 0.06 eV per atom and volumes by 1.6% on average. Its competing phases and elements may have used any of our builds. Put on one zero, their energies agreed within 0.13 meV per atom in nine of ten, but about one magnetic run in fifty ended in another state."}, "notes": ["A learned potential took the relaxation's first steps, and DFT finished it. No distortion of lower symmetry was looked for, except any that an order of spins or orbitals brings, so the crystal may be unstable against one.", "The hull is built from a list of measured and predicted phases of these elements, in the same method. Most of those were relaxed by a learned potential and then loosely by DFT, which in a few left the potential's cell as it was.", "In our tests the cohesive energies of 22 transition metals missed by 0.4 eV per atom on average, and a compound carries its elements' errors in proportion.", "A label such as S1 counts that element's sites, in the structure's order.", "The formation energy is relative to bcc Li, hcp Sc (ferromagnetic in r²SCAN, unlike the real metal; the moments lower that metal by about 40 meV per Sc atom), ω-Ti (lower in r²SCAN than its usual form) and orthorhombic S₈.", "Our list of phases has no other structure of this formula, so none was compared.", "The gap in r²SCAN is typically 20 to 30% too narrow, by our tests."], "values": {"formation_energy_eV_per_atom": -1.856, "energy_above_hull_meV_per_atom": 24, "cohesive_energy_eV_per_atom": 4.91, "band_gap_eV": 1.1, "gap_is_direct": false, "least_direct_gap_eV": 1.44, "density_g_per_cm3": 2.75, "volume_Å3_per_atom": 18.89, "magnetic_order": "none", "dimensions_of_bonding": 3, "is_polar": false, "nearest_neighbours_Å": {"Ti–S": 2.44, "Sc–S": 2.55, "Li–S": 2.6}, "neighbours": {"Li": "6 S (2 at 2.60, 2 at 2.61 and 2 at 2.73 Å) [LiS₆ octahedron, angles 83 to 95°]", "Sc": "6 S (2 at 2.55, 2 at 2.57 and 2 at 2.58 Å) [ScS₆ octahedron, angles 85 to 93°]", "Ti": "6 S (2 at 2.44 and 4 at 2.46 Å) [TiS₆ octahedron]", "S1": "1 Ti at 2.44 Å, 2 Sc at 2.57 Å and 2 Li at 2.61 Å", "S2": "1 Ti at 2.46 Å, 2 Sc at 2.55 and 2.58 Å and 2 Li at 2.60 and 2.73 Å"}, "shortest_distances_of_other_pairs_Å": {"Li–Li": 3.58, "Sc–Sc": 3.61, "Sc–Ti": 3.61, "Li–Ti": 3.68, "Li–Sc": 3.69}, "lowest_mixture_of_other_formulas": [{"formula": "LiScS2", "space_group": "R-3m", "share_of_atoms": 0.727, "formation_energy_eV_per_atom": -2.023, "structure_is_from": "the Materials Project"}, {"formula": "TiS2", "space_group": "P-3m1", "share_of_atoms": 0.273, "formation_energy_eV_per_atom": -1.498, "structure_is_from": "the Materials Project"}], "energy_above_that_mixture_meV_per_atom": 24}, "structure": {"cell": {"a": 6.299, "b": 10.823, "c": 6.431, "beta": 108.58}, "sites": [["Li", "4g", 0, 0.1653, 0], ["Sc", "4h", 0, 0.3334, 0.5], ["Ti", "2c", 0, 0, 0.5], ["S", "4i", 0.2402, 0, 0.2679], ["S", "8j", 0.2354, 0.1608, 0.7335]], "relaxed_in": "r²SCAN", "before_relaxation": {"source": "a calculated one from the Alexandria database", "space_group": "C2/m", "cell": {"a": 6.302, "b": 10.824, "c": 6.463, "beta": 108.65}, "sites": [["Li", "4g", 0, 0.1669, 0], ["Sc", "4h", 0, 0.3334, 0.5], ["Ti", "2c", 0, 0, 0.5], ["S", "4i", 0.2394, 0, 0.2673], ["S", "8j", 0.2364, 0.1608, 0.7342]]}}, "notes_on_the_results": {"notes": ["Through its 6 S, Li shares edges with 3 Li, 4 Sc and 2 Ti, and corners with 4 Sc and 2 Ti. Through its 6 S, Sc shares edges with 4 Li, 3 Sc and 3 Ti, and corners with 4 Li. Through its 6 S, Ti shares edges with 4 Li and 6 Sc, and corners with 4 Li.", "No moments survive from a start with parallel spins.", "The band gap is indirect, from Γ to the zone-boundary point k = (0, 1, 0). The least direct gap lies at Γ. Here k is in the reciprocal axes of the conventional cell."]}, "run_times": {"relaxation_and_ground_state": ["The learned potential PET-MAD, first guess at the structure, which DFT may not use (11 atoms): 16 s on 4 vCPUs (AMD EPYC).", "r²SCAN single point, 2 runs (11 atoms): 13 s (45 k-points, spin-polarised) and 24 s (192 k-points) on 4 vCPUs (Intel Xeon).", "r²SCAN relaxation (11 atoms, 45 k-points, 5 steps): 12 s on 4 vCPUs (Intel Xeon).", "r²SCAN single point with band energies, 2 runs (11 atoms, 45 k-points): 14 s (bands at 84 k-points) and 14 s (bands at 25 k-points) on 4 vCPUs (Intel Xeon).", "Together these used 6.2 vCPU-minutes."]}}